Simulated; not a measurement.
{"formula": "Ba4In2N", "space_group": "I4_1/amd", "property": "Bader charges", "method": {"name": "r²SCAN, with Bader's analysis of the density", "program": "our DFT code", "known_error": "In our tests on over 100 crystals, our DFT code's and VASP's mean charges of an element differed by 0.01 e in the median, and by about 0.3 e at most, in perchlorates, where our DFT code's match a calculation with all the electrons."}, "notes": ["Sites are numbered by element in the order of the structure's list, and are given only where an element's atoms differ by 0.05 e or more.", "A Bader charge is not an oxidation state: in a salt it's usually smaller, and in an alloy it also counts how the atoms share the space.", "Our own script averages the atoms' charges, and gives any maximum of the density on a bond between two like atoms of a non-metal or metalloid to those atoms.", "Electrons between the atoms, as in an electride, count as an atom's unless the density has a maximum there."], "caution": "The crystal's structure or ground state is in some doubt; see the notes after the results.", "structure": {"origin_choice": 2, "cell": {"a": 5.555, "c": 31.435}, "sites": [["Ba", "8e", 0, 0.25, 0.1332], ["Ba", "8e", 0, 0.25, 0.7919], ["In", "8e", 0, 0.25, 0.2838], ["N", "4a", 0, 0.75, 0.125]], "relaxed_in": "r²SCAN", "starting_structure": "a calculated one, made by putting other elements into a structure from the Materials Project or the Crystallography Open Database and relaxing it with the learned potential PET-OMat"}, "values": {"mean_charges_e": {"Ba": 1.13, "In": -1.33, "N": -1.85}, "charges_of_unlike_sites_e": {"Ba1": 1.17, "Ba2": 1.09}, "mean_basin_volumes_Å3": {"Ba": 30.6, "In": 50.3, "N": 19.4}}, "ground_state": {"method": "r²SCAN", "program": "our DFT code", "energy_above_hull_meV_per_atom": 21, "magnetic_order": "ferromagnetic", "kind_of_order_is_decided_in_this_method": false}, "notes_on_the_results": {"notes": ["The remaining notes are on the crystal's structure and ground state.", "The magnetic order is undecided, since a rougher run with opposed spins, which are slight within the atomic spheres, ended near or below parallel spins and wasn't followed up. DFT often gives a metal weak moments that the real one lacks, so this one's may not be real."]}, "run_times": {"this_property": ["Our DFT code, r²SCAN single point with Bader charges (14 atoms, 243 k-points, spin-polarised): 53 s on 16 vCPUs (AMD EPYC)."]}}